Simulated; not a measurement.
{"formula": "MnCuAu", "space_group": "I4mm", "property": "optical response and colour of a metal", "method": {"name": "r²SCAN", "program": "dft", "known_error": "In our tests on 21 metals, its reflectance near 633 nm missed the measured one by 4 percentage points in the median, but by 19 to 28 in copper, TiN and AuAl₂, and in an earlier test by 38 in VN."}, "notes": ["The spectrum is that of independent particles, without local fields or spin–orbit coupling. The free electrons' damping isn't calculated, but taken as 0.1 eV. The transitions between bands are smeared by 0.1 eV, and their lifetimes, which would smooth peaks and dips, are left out.", "A reflectance is a flat surface's at normal incidence, and the colour is that of its mirror reflection in daylight. They and ε are means over polarisations. The film is free-standing and has that mean ε, and the sunlight is AM1.5G. The sphere is far smaller than the wavelength, and a value for a range is a mean over photon energy.", "r²SCAN puts the filled d bands of Cu and Au too high, so any transitions from them begin too low, in a true metal by some tenths of an eV. These are the figures of the magnetic order that is given, and can change much with that order. The plasma energy and colour can be far off if the moments are false.", "The lowest plasmon is taken as the first energy at which ε₁ rises through zero with an ε₂ under 2, or under 5 if that zero is sharp. The strongest peak of energy loss can lie far higher. Over 8 eV ε₁ often grazes zero, so the plasmon can be many eV wide, and another zero could have counted. Its energy hasn't been tested against measurement.", "The remaining notes are on the crystal's structure and ground state.", "r²SCAN can give a metal moments that are too large, or that the real one lacks, and can choose the wrong order.", "r²SCAN's large moments on Mn made several metals' volumes over 5% too large in our tests."], "structure": {"cell": {"a": 3.238, "c": 8.386}, "sites": [["Mn", "2a", 0, 0, 0], ["Cu", "2a", 0, 0, 0.3436], ["Au", "2a", 0, 0, 0.6733]], "relaxed_in": "r²SCAN", "starting_structure": "a calculated one from the Alexandria database"}, "values": {"unscreened_plasma_energy_of_free_electrons_eV": 6.74, "least_unscreened_plasma_energy_over_polarisations_eV": 6.35, "polarisation_of_plasmon_and_onset": "none, as they are those of the mean ε", "lowest_plasmon_eV": 10.7, "interband_onset_eV": null, "reflectance_percent": {"450 nm": 43, "550 nm": 46, "633 nm": 45, "650 nm": 45}, "permittivity_at_633_nm": {"ε1": -0.78, "ε2": 11}, "interband_ε2": {"0.5 eV": 37, "0.75 eV": 16, "1 eV": 7.5, "1.25 eV": 8.9, "1.5 eV": 9.3, "2 eV": 11, "3 eV": 9.7, "5 eV": 6.3}, "plasmonic_quality_−ε1/ε2_at_633_nm": 0.07, "colour_CIELAB": {"L*": 73, "a*": -1, "b*": 2, "C*": 3}, "sunlight_absorbed_by_an_opaque_piece_percent": 38, "daylight_through_a_10_nm_film_percent": 36, "width_of_hyperbolic_range_eV": 0.0, "absorption_of_a_small_sphere_in_water_um2_per_um3": {"400 to 700 nm": 22, "700 to 1350 nm": 7.8}, "mean_interband_ε2_from_800_to_2500_nm": 13}, "ground_state": {"method": "r²SCAN", "program": "dft", "energy_above_hull_meV_per_atom": 38, "magnetic_order": "ferromagnetic"}, "notes_on_the_results": {"notes": ["The free electrons' plasma energy is 6.74 eV (6.9 across c and 6.4 along c). The mean ε₁ first rises through zero at 2.71 eV, but with an ε₂ of 11 that is too damped to count as a plasmon. The lowest zero that is sharp, or has little loss, is the plasmon at 10.70 eV.", "Up to 8 eV, the mean ε₂ of the transitions between bands has local peaks of 12 at 2.3 eV, 12 at 4.0 eV and 6.0 at 6.7 eV. It is already over 1 at 0.3 eV, the lowest energy that is looked at, so no onset is given. A clear window, in which it stays under 1 just above the plasmon, is looked for only where the plasmon lies under 5 eV.", "At 633 nm, depending on the polarisation, it reflects 43% across c and 49% along c, a contrast of 6 points.", "Between 0.5 and 5 eV, a small sphere of it in water absorbs with its most prominent peak at 1.79 eV, where its cross-section for each volume is 22 μm² per μm³ and ε is −3.5 + 7.9i. By 5 eV that cross-section has risen further, to 84. The sphere's plasmon needs ε₁ near −3.5 and a small ε₂.", "From 5.65 eV to 6.77 eV, ε₁ is negative for one polarisation and positive for another, and that is the widest of several such stretches. But to count as hyperbolic it has to be larger in size than ε₂ in both, and no such range is 0.05 eV wide. Within that stretch it comes nearest at 5.88 eV, where ε is −1.1 + 4.5i across c and 0.91 + 3.9i along c."]}, "run_times": {"this_property": ["r²SCAN single point with independent-particle optics (3 atoms, 5,400 k-points, 2,700-point k-mesh for the optics, 50 bands, k·p interpolation between the k-points, spin-polarised): 1.8 min on 4 vCPUs (AMD EPYC)."]}}